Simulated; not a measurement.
{"formula": "RbNpI2Br6", "space_group": "P-1", "property": "band gap", "method": {"name": "HSE06, without phonons or spin–orbit coupling", "program": "dft", "known_error": "We have no test on such magnets, and in our tests on four magnetic dioxides of actinides HSE06 missed the measured gap by 0.3 eV on average."}, "notes": ["Whether the gap is direct is judged in the zone of the magnetic cell, which is twice as large as the crystal's primitive cell and folds its bands.", "Spin–orbit coupling, which is left out, splits a partly filled f shell, and may change this gap markedly.", "The remaining notes are on the crystal's structure and ground state.", "A partly filled 5f shell has several states in r²SCAN, and a calculation can end in one that is up to 0.1 eV per atom above the lowest, with another gap and another ranking of the magnetic orders.", "The ground state's moments on neptunium are the spins alone, without the orbital moments that spin–orbit coupling brings. The real moments on neptunium, and their order, may be quite different, or they may vanish.", "r²SCAN puts the filled 5f levels of neptunium too high and the empty ones too low, so the real gap may be much wider than r²SCAN's, as it was by 1.5 to 2 eV in our tests of three dioxides.", "r²SCAN+rVV10 can choose the wrong magnetic order, or give one to a crystal that really has none."], "caution": "The crystal's structure or ground state is in some doubt; see the notes after the results.", "structure": {"cell": {"a": 6.821, "b": 7.465, "c": 8.751, "alpha": 68.83, "beta": 80.78, "gamma": 63.89}, "sites": [["Rb", "1a", 0, 0, 0], ["Np", "1f", 0.5, 0, 0.5], ["I", "2i", 0.1608, 0.5277, 0.8906], ["Br", "2i", 0.0765, 0.1639, 0.573], ["Br", "2i", 0.416, 0.9701, 0.2232], ["Br", "2i", 0.4455, 0.4038, 0.3351]], "relaxed_in": "r²SCAN+rVV10", "starting_structure": "a calculated one from the Alexandria database"}, "values": {"band_gap_eV": 1.15, "gap_type": "direct", "least_direct_gap_eV": 1.15, "band_gap_with_spin_orbit_eV": null}, "ground_state": {"method": "r²SCAN+rVV10", "program": "dft", "energy_above_hull_meV_per_atom": 77, "band_gap_eV": 0.56, "band_gap_with_spin_orbit_eV": 0.42, "magnetic_order": "antiferromagnetic", "kind_of_order_is_decided_in_this_method": false}, "notes_on_the_results": {"notes": ["HSE06 with spin–orbit coupling isn't set up here for magnets. The change that the coupling makes in r²SCAN+rVV10 would leave a gap of 1.00 eV, but what it does to this partly filled shell there needn't hold in HSE06.", "The remaining notes are on the crystal's structure and ground state.", "The crystal's relaxation moved far from the starting structure.", "The crystal's relaxation began in space group P1 with 10 atoms in the primitive cell, and ended within 0.03 Å of the higher symmetry of space group P-1.", "The magnetic order is undecided, since the lowest states are too close to rank with confidence.", "The gap depends on the order: in r²SCAN+rVV10 and on the same k-points, another state, with a net moment of 2.0 μB per formula unit, has a gap that is 0.10 eV narrower."]}, "run_times": {"this_property": ["HSE06 single point with band energies, 2 runs (20 atoms, 12 k-points, bands at 7 k-points, spin-polarised): 33 to 40 min each on 32 vCPUs (Intel Xeon).", "PBEsol+U single point, 2 runs (20 atoms, 4 k-points, spin-polarised): 32 to 58 s each on 4 vCPUs (Intel Xeon).", "PBEsol+U search for the lowest filling of the orbitals (20 atoms, 4 k-points, spin-polarised, light settings): 5.4 min on 4 vCPUs (Intel Xeon).", "HSE06 single point with band energies, with its SCF unconverged (20 atoms, 12 k-points, bands at 7 k-points, spin-polarised): 2.1 min on 32 vCPUs (Intel Xeon).", "Together these used 40 vCPU-hours."]}}